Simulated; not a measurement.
{"formula": "Ca2Ag7", "space_group": "Cmcm", "property": "plasma frequency and Fermi velocity", "method": {"name": "r²SCAN", "program": "The DFT code and BoltzTraP2 26.3.1", "known_error": "In our tests on 28 metals, its plasma frequencies missed the measured ones by 13% in the median and were mostly too high, most of all in the magnets Fe and FeSn, at 1.7 and 2.6 times the measured."}, "notes": ["BoltzTraP2 interpolated the bands from 4962 irreducible k-points. The sums over the Fermi surface are at 300 K, without spin–orbit coupling. The plasma frequency is Drude's, unscreened. All electrons are taken to have one mean free path λ, which isn't calculated. Correlations that make electrons heavier are left out."], "values": {"plasma_frequency_eV": 4.66, "rms_fermi_velocity_1e5_m_per_s": 7.13, "resistivity_times_mean_free_path_1e-16_ohm_m2": 17.0, "lowest_plasma_frequency_eV": 4.39, "highest_plasma_frequency_eV": 5.07, "resistivity_times_mean_free_path_along_best_axis_1e-16_ohm_m2": 15.2, "resistivity_times_mean_free_path_along_worst_axis_1e-16_ohm_m2": 18.6}, "structure": {"cell": {"a": 9.471, "b": 5.522, "c": 14.081}, "sites": [["Ca", "8f", 0, 0.1779, 0.1143], ["Ag", "4c", 0, 0.671, 0.25], ["Ag", "8g", 0.249, 0.9212, 0.25], ["Ag", "16h", 0.165, 0.3301, 0.5764]], "relaxed_in": "r²SCAN", "starting_structure": "a calculated one from the Materials Project"}, "ground_state": {"method": "r²SCAN", "program": "dft", "energy_above_hull_meV_per_atom": 0, "magnetic_order": "none"}, "notes_on_the_results": {"notes": ["The plasma frequency is 5.07 eV along c, 4.48 along a and 4.39 along b, with a root mean square of 4.66. On their own k-mesh, these sums have 0.33 states per eV and atom at the Fermi level.", "The resistivity times λ is 15.2 × 10⁻¹⁶ Ω m² along c, 17.6 along a and 18.6 along b, with a harmonic mean of 17.0."]}, "run_times": {"this_property": ["r²SCAN single point with band energies, 24 runs (18 atoms, 147 k-points): from 18 s (bands at 54 k-points) to 70 s (bands at 320 k-points) on 16 vCPUs (AMD EPYC), summing to 19 min.", "BoltzTraP2, band interpolation and Boltzmann transport, 5 runs (18 atoms, 9 bands): from 7 s (54 irreducible k-points) to 31 s (1,852 irreducible k-points) on 4 vCPUs (AMD EPYC), summing to 70 s.", "BoltzTraP2, band interpolation and Boltzmann transport (18 atoms, 9 bands, 4,962 irreducible k-points): 89 s on 32 vCPUs (AMD EPYC).", "Together these used 6.0 vCPU-hours."]}}